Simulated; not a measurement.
{"formula": "ErPdTl", "space_group": "P-62m", "property": "relaxed structure and formation energy", "method": {"name": "r²SCAN", "program": "our DFT code", "known_error": "On compounds of trivalent lanthanides with 4f in the core in our tests, it missed measured volumes by 1.5% and five formation enthalpies by 0.1 eV per atom on average. Its competing phases and elements may have used one too. Put on one zero, their energies agreed within 0.13 meV per atom in nine of ten, but about one magnetic run in fifty ended in another state."}, "notes": ["The values with spin–orbit coupling rest on a further run, with no atom moved. All the others leave it out. In our tests on six compounds, our DFT code and VASP differed by 0.01 eV per atom on average in the coupling's effect on the formation energy. The coupling's change in the states at the Fermi level is from a coarse mesh of k-points, which in our tests left it up to 0.06 per eV per atom off.", "The hull is built from a list of measured and predicted phases of these elements, in the same method. Most of those were relaxed by a learned potential and then loosely by DFT, which in a few left the potential's cell as it was.", "The states at the Fermi level are averaged over about 0.1 eV.", "A label such as Pd1 counts that element's sites, in the structure's order.", "Er is calculated as trivalent, with its 4f electrons held in the core, so their moment and levels are left out. Its PAW file is pslibrary's, regenerated with an added f projector that was set by agreement with VASP.", "Holding 4f in the core leaves false steps in formation energy from one lanthanide to the next. The energy above the hull mostly cancels these steps. A frozen 4f shell overstates the lanthanides' contraction. In our r²SCAN tests against measured cells, insulators' volumes were typically 2% too large with Pr or Nd and 1 to 2% too small with Dy to Tm, against 0.5% too large with Y, La or Lu.", "Its values with spin–orbit coupling are our DFT code's without it, plus the changes that VASP finds in r²SCAN, since our DFT code can't add it with our PAW files that hold 4f electrons in the core."], "caution": "Some of these results are doubtful; see the notes after them.", "values": {"formation_energy_eV_per_atom": -0.729, "energy_above_hull_meV_per_atom": 0, "band_gap_eV": 0.0, "states_at_fermi_level_per_eV_per_atom": 0.72, "unenhanced_sommerfeld_coefficient_mJ_per_K2_per_mol_of_atoms": 1.7, "density_g_per_cm3": 12.31, "volume_Å3_per_atom": 21.5, "magnetic_order_without_4f_moments": "none", "formation_energy_with_spin_orbit_eV_per_atom": -0.749, "band_gap_with_spin_orbit_eV": 0.0, "states_at_fermi_level_with_spin_orbit_per_eV_per_atom": 0.71, "dimensions_of_bonding": 3, "is_polar": false, "nearest_neighbours_Å": {"Pd–Tl": 2.8, "Er–Pd": 3.01}, "neighbours": {"Er": "5 Pd (4 at 3.01 and 1 at 3.13 Å), 6 Tl (2 at 3.15 and 4 at 3.31 Å) and 2 Er at 3.65 Å", "Pd1": "6 Tl at 2.80 Å and 3 Er at 3.13 Å", "Pd2": "3 Tl at 2.88 Å and 6 Er at 3.01 Å", "Tl": "4 Pd (2 at 2.80 and 2 at 2.88 Å) and 6 Er (2 at 3.15 and 4 at 3.31 Å)"}, "shortest_distances_of_other_pairs_Å": {"Pd–Pd": 3.65, "Tl–Tl": 3.65}, "lowest_mixture_of_other_formulas": [{"formula": "Er2Pd2Tl", "space_group": "P4/mbm", "share_of_atoms": 0.833, "formation_energy_eV_per_atom": -0.871, "structure_is_by_analogy": true}, {"formula": "Tl", "share_of_atoms": 0.167}], "energy_above_that_mixture_meV_per_atom": -3}, "measured": ["Measured at an unlisted temperature: a = 7.722 Å and c = 3.702 Å (Zeitschrift für Metallkunde 64, 40, 1974; COD 1524358). The relaxed volume is 1.2% larger. In the measured cell, the relaxed fractional coordinates put every atom within 0.21 Å of its measured place. One Tl atom's 2 nearest Tl in the measured crystal lie at a mean of 3.28 Å, and in the relaxed one the same atoms lie at a mean of 3.69 Å. One Pd atom's 6 nearest Tl in the measured crystal lie at a mean of 2.65 Å, and in the relaxed one the same atoms lie at a mean of 2.80 Å. Either the calculation or the measurement may be at fault, since published coordinates are often much less sure than the cell.", "Measured: volume 21.24 Å³/atom (diffraction)."], "structure": {"cell": {"a": 7.827, "c": 3.647}, "sites": [["Er", "3f", 0.3995, 0, 0], ["Pd", "1a", 0, 0, 0], ["Pd", "2d", "1/3", "2/3", 0.5], ["Tl", "3g", 0.7278, 0, 0.5]], "relaxed_in": "r²SCAN", "before_relaxation": {"source": "a measured one from the Crystallography Open Database", "space_group": "P-62m", "cell": {"a": 7.722, "c": 3.702}, "sites": [["Er", "3f", 0.415, 0, 0], ["Pd", "1a", 0, 0, 0], ["Pd", "2d", "1/3", "2/3", 0.5], ["Tl", "3g", 0.755, 0, 0.5]]}}, "notes_on_the_results": {"notes": ["DFT reaches this structure both by itself and after a learned potential has taken the relaxation's first steps. No distortion of lower symmetry was looked for, except any that an order of spins or orbitals brings, so the crystal may be unstable against one.", "The formation energy is relative to hcp Er (taken without spin, though weak 5d moments would lower it by about 20 meV per atom), fcc Pd (ferromagnetic in r²SCAN, unlike the real metal; the moments lower it by about 10 meV per atom) and hcp Tl.", "Learned potentials relaxed some other structures of this formula and put them higher, and DFT didn't calculate them, so one may still be lower. The nearest is in space group Pnma, and is estimated to lie about 50 meV per atom higher.", "The relaxed crystal is itself among the listed phases, one from the Materials Project, and the Materials Project or the COD lists a sample in its space group.", "No lower state came from starting with parallel or opposed spins."]}, "run_times": {"relaxation_and_ground_state": ["Our DFT code, r²SCAN single point, 9 runs (9 atoms): from 13 s (250 k-points, light settings) to 39 s (250 k-points, spin-polarised, light settings) on 4 vCPUs (AMD EPYC), summing to 3.6 min.", "Our DFT code, r²SCAN single point, 4 runs (18 atoms, spin-polarised, light settings): from 13 s (5×5×5 k-mesh) to 41 s (180 k-points) on 16 vCPUs (AMD EPYC), summing to 1.8 min.", "Our DFT code, r²SCAN relaxation, 2 runs (9 atoms): 27 s (128 k-points, 5 steps) and 40 s (250 k-points, 6 steps) on 4 vCPUs (AMD EPYC).", "Our DFT code, r²SCAN relaxation (9 atoms, 686 k-points, 5 steps): 19 s on 16 vCPUs (AMD EPYC).", "Our DFT code, r²SCAN single point with band energies (9 atoms, 275 k-points, bands at 132 k-points): 16 s on 16 vCPUs (AMD EPYC)."]}}